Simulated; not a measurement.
{"formula": "Y2Ir4SnGe3", "space_group": "P-4m2", "property": "Bader charges", "method": {"name": "r²SCAN, with Bader's analysis of the density", "program": "our DFT code", "known_error": "In our tests on over 100 crystals, our DFT code's and VASP's mean charges of an element differed by 0.01 e in the median, and by about 0.3 e at most, in perchlorates, where our DFT code's match a calculation with all the electrons."}, "notes": ["Sites are numbered by element in the order of the structure's list, and are given only where an element's atoms differ by 0.05 e or more.", "A Bader charge is not an oxidation state: in a salt it's usually smaller, and in an alloy it also counts how the atoms share the space.", "Our own script averages the atoms' charges, and gives any maximum of the density on a bond between two like atoms of a non-metal or metalloid to those atoms.", "Electrons between the atoms, as in an electride, count as an atom's unless the density has a maximum there.", "The values leave out spin–orbit coupling."], "values": {"mean_charges_e": {"Y": 1.84, "Ir": -1.27, "Sn": 0.66, "Ge": 0.24}, "charges_of_unlike_sites_e": {"Ir1": -0.94, "Ir2": -0.95, "Ir3": -1.59, "Ge1": 0.17, "Ge2": 0.28}, "mean_basin_volumes_Å3": {"Y": 15.2, "Ir": 23.0, "Sn": 17.2, "Ge": 14.9}}, "structure": {"cell": {"a": 4.188, "c": 10.516}, "sites": [["Y", "2g", 0, 0.5, 0.2402], ["Ir", "1a", 0, 0, 0], ["Ir", "1b", 0.5, 0.5, 0], ["Ir", "2g", 0, 0.5, 0.645], ["Sn", "1c", 0.5, 0.5, 0.5], ["Ge", "1d", 0, 0, 0.5], ["Ge", "2g", 0, 0.5, 0.8727]], "relaxed_in": "r²SCAN", "starting_structure": "a calculated one from the Alexandria database"}, "ground_state": {"method": "r²SCAN", "program": "our DFT code", "energy_above_hull_meV_per_atom": 80, "magnetic_order": "none"}, "run_times": {"this_property": ["Our DFT code, r²SCAN single point with Bader charges (10 atoms, 486 k-points): 42 s on 4 vCPUs (AMD EPYC)."]}}